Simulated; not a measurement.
{"formula": "VSbO4", "space_group": "I4_1md", "property": "piezoelectric response", "method": {"name": "r²SCAN+U (U = 1 eV on V), from the Berry phases and stresses of strained cells, the Born charges and the vibrations at Γ, at 0 K, with those charges from Berry phases, and with the electronic permittivity in HSE06, in its magnetic order", "program": "dft", "known_error": "In our tests of r²SCAN on three crystals like wurtzite, d₃₃ was 2 to 20% from the measured one, and a soft crystal's coefficients, or those whose electrons' and atoms' parts largely cancel, can be much further off; none of those tests was on a magnet or was in r²SCAN+U."}, "notes": ["Perturbation theory here doesn't take r²SCAN with spin, so the electronic permittivity, on which k² and g rest in part, is HSE06's. In our tests HSE06's electronic permittivity was 5% below the measured one in MnO, and 7 to 25% below PBEsol+U's in four oxides.", "The coefficients are the independent ones of one domain, in Voigt's notation, with x along a and y in the plane of a and b. e is for a held strain, and d for a free crystal.", "The values leave out spin–orbit coupling.", "The remaining notes are on the crystal's structure and ground state.", "r²SCAN can choose the wrong magnetic order, or give one to a crystal that really has none."], "caution": "Some of these results are doubtful; see the notes after them.", "values": {"largest_longitudinal_e_C_per_m2": 0.17, "largest_longitudinal_d_pC_per_N": 0.5, "largest_shear_d_pC_per_N": 1.5, "size_of_hydrostatic_d_pC_per_N": 0.4, "largest_longitudinal_g_mV_m_per_N": 4.8, "largest_thickness_coupling_k2_percent": 0.1, "largest_shear_thickness_coupling_k2_percent": 0.2, "largest_clamped_film_e31f_C_per_m2": 0.24, "largest_harvesting_figure_GPa": 0.5, "e_C_per_m2": {"e15": -0.16, "e31": 0.06, "e33": 0.17}, "d_pC_per_N": {"d15": -1.5, "d31": 0.0, "d33": 0.4}, "elastic_constants_GPa": {"C11": 464, "C12": 15.3, "C13": 143, "C33": 442, "C44": 105, "C66": 48.4}}, "structure": {"cell": {"a": 6.517, "c": 6.215}, "sites": [["V", "4a", 0, 0, 0], ["Sb", "4a", 0, 0, 0.4862], ["O", "8b", 0, 0.1923, 0.7371], ["O", "8b", 0, 0.1983, 0.2463]], "relaxed_in": "r²SCAN", "starting_structure": "a calculated one from the Materials Project"}, "ground_state": {"method": "r²SCAN", "program": "dft", "energy_above_hull_meV_per_atom": 0, "magnetic_order": "ferromagnetic"}, "notes_on_the_results": {"notes": ["In r²SCAN the gap is under 0.3 eV, so the crystal was relaxed again in r²SCAN+U, with a U of 1 eV on V. These results are for that crystal, and the structure that is given is the one from which it began. The new cell is 0.3% larger, and its gap on the k-mesh is 0.67 eV.", "The longitudinal e is largest in size along c, at +0.17 C/m². Of that, −0.04 comes from the electrons with the atoms held, and +0.21 from the atoms' shifts, to which the vibration at 483 cm⁻¹ (74% O, 15% V and 11% Sb, by kinetic energy) gives +0.28.", "A plate's most nearly longitudinal thickness vibration has a coupling k² of up to 0.1%, with the plate's normal along c. Along it, the static permittivity with the cell held is 9.8, and the stiffness against stretching is 442 GPa. A shear thickness vibration's k² is up to 0.2%, with the normal along any direction normal to c. Its motion is along (x, y, z) = (0.00, 0.00, 1.00) if the normal lies along x, with an e of 0.16 C/m² in size and a stiffness at zero field of 105 GPa. The static permittivity along that normal is 13.3.", "In a film that its substrate holds in the plane, the transverse coefficient e₃₁,f, which is the charge on its faces for a stretch in the plane, is up to 0.24 C/m² in size, with the film's normal along any direction 58° from c. With that normal, e₃₁,f is +0.24 C/m² for a stretch along (x, y, z) = (−0.53, 0.00, 0.85) if the normal lies between x and z, against +0.06 for one across that. Of the +0.24, +0.12 comes from the electrons with the atoms held, and +0.12 from the atoms' shifts, to which the vibration at 538 cm⁻¹ (95% O, by kinetic energy) gives +0.12. The harvesting figure e₃₁,f²/ε is up to 0.5 GPa, with the normal along (x, y, z) = (0.83, 0.00, 0.56), where the film's relative permittivity is 12.2.", "In size, the largest longitudinal d is 0.5 pC/N, along any direction 59° from c. The largest voltage coefficient g of a plate with electrodes on its faces, which is d over the free crystal's permittivity, both along its normal, is 4.8 mV m/N, along any direction 57° from c. The largest shear coefficient of any cut is 1.5 pC/N in size, with the field along any direction normal to c, and the shear in a plane that contains the field. The hydrostatic coefficient, which is the polarisation that an equal pressure on all sides gives, is 0.4 pC/N in size. For a field along the polar axis, in whichever sense gives the larger result, the least of the three principal strain coefficients is 0.0 pC/N. That is no further from zero than its error of 0.8 pC/N, so its sign isn't settled.", "For comparison, the crystal was relaxed again and calculated wholly in PBEsol, with a U of 2.4 eV on V. Against the new cell's, its volume there is 0.2% larger. That gives a largest longitudinal e of 0.14 C/m² and d of 0.4 pC/N. That relaxation, and any run in PBEsol with phonons or Berry phases, count in this record's times, but not in its values.", "The remaining notes are on the crystal's structure and ground state.", "The gap depends on the magnetic order: on the k-points of the final runs in r²SCAN, an order with opposed spins at +2.3 meV per V has a gap about 0.3 eV wider than the given order's.", "Without a U, the gap in r²SCAN of a compound with moments on an open d shell can be several times too narrow."]}, "run_times": {"this_property": ["r²SCAN+U single point, 5 runs (12 atoms, spin-polarised): from 5 s (32 k-points, light settings) to 20 s (256 k-points) on 4 vCPUs (AMD EPYC), summing to 52 s.", "r²SCAN+U search for the lowest filling of the orbitals, 2 runs (12 atoms, 3×3×3 k-mesh, spin-polarised, light settings): 6 to 20 s each on 4 vCPUs (AMD EPYC).", "r²SCAN+U relaxation (12 atoms, 192 k-points, spin-polarised, 6 steps): 15 s on 16 vCPUs (AMD EPYC).", "r²SCAN+U single point with band energies (12 atoms, 256 k-points, bands at 84 k-points, spin-polarised): 17 s on 16 vCPUs (AMD EPYC).", "r²SCAN+U single point with band energies (12 atoms, 256 k-points, bands at 6 k-points, spin-polarised): 22 s on 4 vCPUs (AMD EPYC).", "r²SCAN+U finite-difference Γ-point phonons with their ground state (12 atoms, 192 k-points, spin-polarised): 4.2 min on 16 vCPUs (AMD EPYC).", "r²SCAN+U single point with Berry-phase polarisation, 4 runs (12 atoms, spin-polarised): from 67 s to 98 s (both of those: 6×6×6 k-mesh) on 4 vCPUs (AMD EPYC), summing to 5.8 min.", "r²SCAN+U single point with Berry-phase polarisation, 16 runs (12 atoms, spin-polarised): from 26 s to 98 s (both of those: 7×7×7 k-mesh) on 16 vCPUs (AMD EPYC), summing to 16 min.", "HSE06 single point (12 atoms, 4×4×4 k-mesh, spin-polarised): 73 s on 16 vCPUs (AMD EPYC).", "HSE06 DFPT permittivity and Born charges with their ground state (12 atoms, 4×4×4 k-mesh, 4×4×4 k-mesh for the field's response in a reduced basis, 8×8×8 k-mesh for the sum of the electric susceptibility, 3×3×3 k-mesh for the exact exchange in that response, spin-polarised): 18 min on 32 vCPUs (AMD EPYC).", "PBEsol+U single point, 5 runs (12 atoms, spin-polarised): from 8 s (32 k-points, light settings) to 17 s (256 k-points) on 4 vCPUs (AMD EPYC), summing to 52 s.", "PBEsol+U search for the lowest filling of the orbitals, 2 runs (12 atoms, 3×3×3 k-mesh, spin-polarised, light settings): 5 to 13 s each on 4 vCPUs (AMD EPYC).", "PBEsol+U relaxation (12 atoms, 192 k-points, spin-polarised, 6 steps): 31 s on 4 vCPUs (AMD EPYC).", "PBEsol+U single point with band energies, 2 runs (12 atoms, 256 k-points, spin-polarised): 17 s (bands at 6 k-points) and 34 s (bands at 84 k-points) on 4 vCPUs (AMD EPYC).", "PBEsol+U DFPT Γ-point phonons, permittivity and Born charges with their ground state (12 atoms, 192 k-points, 384-point k-mesh for the field's response in a reduced basis, 640-point k-mesh for the sum of the electric susceptibility, spin-polarised): 5.8 min on 16 vCPUs (AMD EPYC).", "PBEsol+U single point with Berry-phase polarisation, 5 runs (12 atoms, 8×8×8 k-mesh, spin-polarised): 45 s to 2.1 min each on 16 vCPUs, summing to 5.5 min.", "Together these used 19 vCPU-hours."]}}